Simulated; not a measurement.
{"formula": "K2Sb2Se5", "space_group": "P-1", "property": "electric field gradients and quadrupole couplings", "method": {"name": "r²SCAN+rVV10", "program": "dft", "known_error": "In our tests on 74 crystals, 83 quadrupole couplings of various elements lay typically 10% from the measured ones, and within 25% four times in five, though small ones can be far off."}, "notes": ["The gradients are for atoms at rest. Vzz is the tensor's principal value of largest size. A coupling is the size of eQVzz/h, for the isotope's tabulated quadrupole moment Q (Stone, IAEA, INDC(NDS)-0833, 2021). A site's number counts its element's sites in the structure's order.", "Spin–orbit coupling is left out, which can move the gradients at and beside Sb. In our tests it moved some heavy elements' by next to nothing, and Bi's in Bi₂Se₃ by over half.", "The remaining notes are on the crystal's structure and ground state.", "Without spin–orbit coupling, a narrow gap in r²SCAN+rVV10 of a compound of Sb, Te, Hg or Tl can be too wide as well as too narrow."], "caution": "Some of these results are doubtful; see the notes after them.", "structure": {"cell": {"a": 5.842, "b": 7.181, "c": 7.836, "alpha": 107.86, "beta": 112.94, "gamma": 88.96}, "sites": [["K", "2i", 0.432, 0.1878, 0.8556], ["Sb", "2i", 0.1465, 0.3165, 0.3373], ["Se", "1a", 0, 0, 0], ["Se", "2i", 0.084, 0.5923, 0.1742], ["Se", "2i", 0.2866, 0.7015, 0.6457]], "relaxed_in": "r²SCAN+rVV10", "starting_structure": "a calculated one from the Alexandria database"}, "values": {"sites": {"K": {"Vzz_1e21_V_per_m2": -1.46, "asymmetry": 0.54, "isotope": "39K", "quadrupole_coupling_size_MHz": 2.14, "highest_NQR_line_MHz": 1.12}, "Sb": {"Vzz_1e21_V_per_m2": -17.4, "asymmetry": 0.55, "Vzz_axis": "at 50° to its shortest bond (to Se)", "isotope": "121Sb", "quadrupole_coupling_size_MHz": 228, "highest_NQR_line_MHz": 65.0}, "Se1": {"Vzz_1e21_V_per_m2": 36.2, "asymmetry": 0.09}, "Se2": {"Vzz_1e21_V_per_m2": -48.9, "asymmetry": 0.75}, "Se3": {"Vzz_1e21_V_per_m2": 23.5, "asymmetry": 0.84}}}, "ground_state": {"method": "r²SCAN+rVV10", "program": "dft", "energy_above_hull_meV_per_atom": 82, "magnetic_order": "none"}, "notes_on_the_results": {"notes": ["By Löwdin's projections, Sb's p orbital along the axis of Vzz holds 0.99 electrons, and the two across it 0.80 each on average. These counts move charge from anions to cations, so they compare only between sites with like neighbours, and to about 0.03 electron. In our tests an imbalance of under 0.2 electron followed the gradient poorly.", "Where the asymmetry is near 1, Vzz's sign and axis say little."]}, "run_times": {"this_property": ["r²SCAN+rVV10 single point with electric field gradients (9 atoms, 160 k-points): 18 s on 16 vCPUs (Intel Xeon).", "r²SCAN+rVV10 single point (9 atoms, 160 k-points): 58 s on 16 vCPUs (Intel Xeon).", "Together these used 20 vCPU-minutes."]}}